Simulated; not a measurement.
{"formula": "MnW2Se2S4", "space_group": "Pc", "property": "band gap and magnetic moments under pressure", "method": {"name": "r²SCAN+rVV10, from cells of slightly less and more volume with the shape and atoms relaxed, at 0 K", "program": "dft", "known_error": "In our tests of r²SCAN on nine mostly stiff crystals without moments, the gap's dE/d ln V was on average 1.0 eV from the measured one and its dE/dP 7 meV per GPa, though a soft crystal's error per GPa can be many times that, and those tests say nothing of a magnet's slopes."}, "notes": ["Its molecules, chains or layers are only weakly bound to one another, so the modulus, and any slope per GPa, is rough.", "The slopes leave out spin–orbit coupling, which can change them.", "The remaining notes are on the crystal's structure and ground state.", "r²SCAN+rVV10 can choose the wrong magnetic order, or give one to a crystal that really has none."], "caution": "Some of these results are doubtful; see the notes after them.", "values": {"gap_slope_with_pressure_meV_per_GPa": -1.5, "gap_slope_with_log_volume_eV": 0.06, "least_direct_gap_slope_with_log_volume_eV": 0.25, "log_moment_slope_with_log_volume": 0.39, "hydrostatic_bulk_modulus_GPa": 36.9}, "structure": {"cell": {"a": 18.924, "b": 3.215, "c": 5.59, "beta": 95.69}, "sites": [["Mn", "2a", 0, 0.2362, 0], ["W", "2a", 0.3352, 0.2501, 0.4451], ["W", "2a", 0.6648, 0.2501, 0.2221], ["Se", "2a", 0.0825, 0.2597, 0.3613], ["Se", "2a", 0.9177, 0.2592, 0.306], ["S", "2a", 0.2531, 0.2498, 0.0844], ["S", "2a", 0.4173, 0.2499, 0.1395], ["S", "2a", 0.5827, 0.2499, 0.5277], ["S", "2a", 0.7469, 0.2498, 0.5828]], "relaxed_in": "r²SCAN+rVV10", "starting_structure": "a calculated one from the Alexandria database"}, "ground_state": {"method": "r²SCAN+rVV10", "program": "dft", "energy_above_hull_meV_per_atom": 76, "band_gap_eV": 0.27, "band_gap_with_spin_orbit_eV": 0.23, "magnetic_order": "antiferromagnetic"}, "notes_on_the_results": {"notes": ["With 1% less and more volume (steps of 0.01 in ln V), and the shape and atoms relaxed, in the same magnetic order, the pressure changes by +0.40 and −0.34 GPa, which is a bulk modulus of 36.9 GPa. Each 1% of volume changes a by 0.76%, b by 0.12% and c by 0.12%, and the angles too.", "The r²SCAN+rVV10 gap changes by 0 meV when squeezed and by +1 meV when stretched, so dE/d ln V is 0.06 eV and dE/dP is −1.5 meV per GPa.", "The least direct gap changes by −2 meV when squeezed and by +3 meV when stretched, so its dE/d ln V is 0.25 eV and its dE/dP is −6.7 meV per GPa.", "The integral of the spin density's size, which is 0.37 μB per atom, changes by −0.40% when squeezed and by +0.37% when stretched, so d ln m/d ln V is 0.39.", "A slope of under 1 eV in the volume is within the method's error, so even its sign is unsure.", "The remaining notes are on the crystal's structure and ground state.", "The crystal's relaxation began in space group P3m1 with 9 atoms in the primitive cell, and didn't keep that symmetry.", "The ground state's band edges weren't searched for again with spin–orbit coupling, so its gap with that may be too wide.", "Calculated moments can open a gap as narrow as this crystal's in one that is really a metal, as r²SCAN's do in TaSe₂, though a real gap may also be wider."]}, "run_times": {"this_property": ["r²SCAN+rVV10 relaxation in a fixed cell, 9 runs (36 atoms, 77 k-points, spin-polarised): from 74 s (1 step) to 4.3 min (5 steps) on 16 vCPUs (AMD EPYC), summing to 22 min.", "r²SCAN+rVV10 single point with band energies, 3 runs (36 atoms, 77 k-points, bands at 72 k-points, spin-polarised): 2.5 to 3.5 min each on 16 vCPUs (AMD EPYC), summing to 8.6 min.", "Together these used 8.0 vCPU-hours."]}}